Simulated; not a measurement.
{"material": "amorphous Si₂₄As₂₂Te₅₄", "family": "selector and phase-change alloys", "design": {"base": "Te", "second": "Si", "second_percent": 24, "third": "As", "third_percent": 22, "fourth": null, "fourth_percent": 0}, "nominal_atomic_percent": {"As": 22.0, "Si": 24.0, "Te": 54.0}, "method": "A learned potential (a NEP) cooled 6 melts of about 100 atoms (starting temperature 1200 K) at 0.7 K/ps, under 0.3 GPa, and another, PET-MAD, annealed them. r²SCAN+rVV10 then relaxed each glass's atoms and volume at 0 K. The melts were cooled under a load, which was chosen to bring six trial glasses near their measured densities. So fast a quench leaves more disorder than a real glass has, and the composition may really crystallise or unmix. VASP then calculated the cells in r²SCAN+rVV10 at one k-point, without spin. A cell counts as relaxed if no force is over 0.15 eV/Å. A learned potential proposes how the ions follow a strain or a field, and directions in which it slides are pinned. That can leave one cell's modulus a fifth too high. The moduli are Voigt's averages, an upper bound. Neighbours are counted within 0.4 Å of the sum of their covalent radii but not across four-membered rings, and their means are over the atoms. The mean bond length averages each kind of bond's median. The formation energy is from the elements' crystals and molecules, whose runs had their own cutoff and k-meshes, with no correction. The electrons' responses are plain r²SCAN's. The spectrum is of independent electrons on a finer mesh, with the empty bands raised by HSE06's shift. Tauc's line is fitted where α is 100,000 to 400,000 per cm. The index is at 1550 nm, from that spectrum alone. The index leaves out the defects' absorption, below the Tauc gap or under 0.25 eV in r²SCAN. A nearly gapless cell's index can be a fifth from the others'.", "check_against_measurements": {"summary": "Against measurements on chalcogenide films and glasses, this method's mean error, and its root-mean-square error in a change, were: density 3% low and 4% (32 cases, and 1 with no value); Young's modulus 14% low and 20% (32 cases); index 7% high and 11% (18 cases); dielectric constant κ 4% high and 24% (8 cases, and 2 with no value); Tauc gap 22% low and 29% (27 cases). Over amorphous materials of all sorts, they were 1% high and 2% for 50 bond lengths, and 1% high and 13% for 53 coordination numbers. Between like materials the Tauc gap did no better than predicting no change. There were too few cases to judge dielectric constant κ. No formation energy or thermal conductivity was compared.", "properties": {"density": {"bar": "met", "least_change_taken_as_resolved": "10%"}, "Young's modulus": {"bar": "missed, with an error in a change of 20%, against a bar of 13% and 44% for predicting no change", "least_change_taken_as_resolved": "22%"}, "refractive index": {"bar": "missed, with an error in a change of 11%, against a bar of 3.5% and 22% for predicting no change", "least_change_taken_as_resolved": "13%"}, "mean bond length": {"bar": "missed, with an error in a change of 2.7% among films, against a bar of 2% and 22% for predicting no change", "least_change_taken_as_resolved": "4%"}, "mean coordination number": {"bar": "missed, with an error in a change of 13% (15% among films), against a bar of 10% and 69% for predicting no change", "least_change_taken_as_resolved": "17%"}}, "failed": {"Tauc gap, between like materials": "an error in a change of 29%, against a bar of 9% and 24% for predicting no change"}}, "remarks": ["Tauc's line is fitted to the cells' mean r²SCAN spectrum of independent electrons, raised by that much, where α is 100,000 to 400,000 cm⁻¹."], "density_g_per_cm3": {"mean": 4.653, "standard_error": 0.039, "cells": 6}, "youngs_modulus_gpa": {"mean": 20.012, "standard_error": 1.018, "cells": 6}, "refractive_index": {"mean": 3.361, "standard_error": 0.083, "cells": 4}, "static_dielectric_constant": {"mean": 14.089, "standard_error": 0.937, "cells": 2}, "tauc_gap_ev": {"mean": 0.98, "standard_error": 0.046, "cells": 4}, "mean_coordination": {"mean": 2.737, "standard_error": 0.01, "cells": 6}, "mean_bond_length_angstrom": {"mean": 2.549, "standard_error": 0.002, "cells": 6}, "formation_energy_ev_per_atom": {"mean": 0.043, "standard_error": 0.002, "cells": 6}, "reuss_lower_bound_on_youngs_modulus_gpa": 17.741, "neighbours": {"As": {"As": {"number": 0.636, "median_distance_angstrom": 2.497}, "Si": {"number": 1.22, "median_distance_angstrom": 2.398}, "Te": {"number": 1.129, "median_distance_angstrom": 2.651}}, "Si": {"As": {"number": 1.118, "median_distance_angstrom": 2.398}, "Si": {"number": 0.306, "median_distance_angstrom": 2.35}, "Te": {"number": 2.576, "median_distance_angstrom": 2.534}}, "Te": {"As": {"number": 0.46, "median_distance_angstrom": 2.651}, "Si": {"number": 1.145, "median_distance_angstrom": 2.534}, "Te": {"number": 0.469, "median_distance_angstrom": 2.83}}}, "spectrum": {"note": "Near and below the gap it includes the defect states that so fast a quench leaves.", "photon_energy_ev": [0.5, 1.0, 1.5, 2.0, 2.5, 3.0, 3.5, 4.0], "epsilon_2": [0.001, 0.609, 3.204, 6.417, 8.832, 9.926, 10.324, 10.761]}, "notes_on_the_results": {"remarks": ["Cell 2 gave no response to a field. The electrons didn't reach self-consistency.", "Cell 3 gave no response to a field. Its Born charges missed their sum rule by over 0.1 e an atom, as a stalled run's can, and it is left out.", "HSE06's highest filled and lowest empty levels at Γ, which may be a defect's, lie 1.02, 1.31, 0.82, 1.09 eV apart in the cells. It puts the six levels on each side of the gap 0.40 eV further apart, on average, than r²SCAN does.", "The cells' own indices are 3.509, 3.138, 3.470, 3.316, and those cells' mean density is 4.659 g/cm³."]}, "run_times": ["melt and quench on a learned NEP in LAMMPS, and an anneal on PET-MAD-S 1.6, 6 runs (100 atoms): 991 to 1,262 s each on 4 vCPUs (AMD EPYC).", "r²SCAN+rVV10 relaxation in VASP, 6 runs (100 atoms): 634 to 1,842 s each on 16 vCPUs (AMD EPYC).", "r²SCAN response to a field in VASP, 3 runs (100 atoms): 1,177 to 5,207 s each on 16 vCPUs (AMD EPYC, Intel Xeon).", "r²SCAN+rVV10 force constants in VASP, 2 runs (100 atoms): 538 to 697 s each on 16 vCPUs (AMD EPYC, Intel Xeon).", "r²SCAN+rVV10 elastic constants in VASP, 6 runs (100 atoms): 813 to 2,909 s each on 16 vCPUs (AMD EPYC, Intel Xeon).", "HSE06 levels in VASP, 4 runs (100 atoms): 170 to 227 s each on 16 vCPUs (AMD EPYC).", "r²SCAN optical spectrum in VASP, 4 runs (100 atoms): 537 to 942 s each on 16 vCPUs (AMD EPYC, Intel Xeon).", "r²SCAN response to a field in VASP, with no result: 6,885 s on 16 vCPUs (AMD EPYC)."]}